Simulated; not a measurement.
{"formula": "Y3Te2Se2", "space_group": "C2/m", "property": "optical response and colour of a metal", "method": {"name": "r²SCAN+rVV10", "program": "dft", "known_error": "In our tests on 21 metals, its reflectance near 633 nm missed the measured one by 4 percentage points in the median, but by 19 to 28 in copper, TiN and AuAl₂, and in an earlier test by 38 in VN."}, "notes": ["The spectrum is that of independent particles, without local fields or spin–orbit coupling. The free electrons' damping isn't calculated, but taken as 0.1 eV. The transitions between bands are smeared by 0.1 eV, and their lifetimes, which would smooth peaks and dips, are left out.", "A reflectance is a flat surface's at normal incidence, and the colour is that of its mirror reflection in daylight. They and ε are means over polarisations. The film is free-standing and has that mean ε, and the sunlight is AM1.5G. The sphere is far smaller than the wavelength, and a value for a range is a mean over photon energy.", "The lowest plasmon is taken as the first energy at which ε₁ rises through zero with an ε₂ under 2, or under 5 if that zero is sharp. The strongest peak of energy loss can lie far higher."], "structure": {"cell": {"a": 13.653, "b": 4.125, "c": 7.355, "beta": 98.69}, "sites": [["Y", "2a", 0, 0, 0], ["Y", "4i", 0.2459, 0, 0.7544], ["Te", "4i", 0.1172, 0, 0.3807], ["Se", "4i", 0.3725, 0, 0.1104]], "relaxed_in": "r²SCAN+rVV10", "starting_structure": "a calculated one from the Alexandria database"}, "values": {"unscreened_plasma_energy_of_free_electrons_eV": 3.12, "least_unscreened_plasma_energy_over_polarisations_eV": 2.63, "polarisation_of_plasmon_and_onset": "in the direction in which the crystal conducts best", "lowest_plasmon_eV": 1.35, "interband_onset_eV": null, "width_of_clear_window_above_plasmon_eV": 0.93, "reflectance_percent": {"450 nm": 29, "550 nm": 24, "633 nm": 18, "650 nm": 17}, "permittivity_at_633_nm": {"ε1": 5.9, "ε2": 0.94}, "interband_ε2": {"0.5 eV": 4.4, "0.75 eV": 2.7, "1 eV": 3.0, "1.25 eV": 2.6, "1.5 eV": 1.0, "2 eV": 0.79, "3 eV": 6.0, "5 eV": 7.6}, "colour_CIELAB": {"L*": 56, "a*": -6, "b*": -9, "C*": 11}, "sunlight_absorbed_by_an_opaque_piece_percent": 69, "daylight_through_a_10_nm_film_percent": 74, "width_of_hyperbolic_range_eV": 0.07, "absorption_of_a_small_sphere_in_water_um2_per_um3": {"400 to 700 nm": 6.2, "700 to 1350 nm": 14}, "mean_interband_ε2_from_800_to_2500_nm": 2.8}, "ground_state": {"method": "r²SCAN+rVV10", "program": "dft", "energy_above_hull_meV_per_atom": 6, "magnetic_order": "none"}, "notes_on_the_results": {"notes": ["The free electrons' plasma energy is 3.12 eV (3.7 along b, 2.9 at 35° from c and 2.6 at 27° from a). The plasmon is given for light polarised in the direction in which the crystal conducts best. With the transitions between bands, the lowest plasmon lies at 1.35 eV, where that polarisation's ε₁ rises through zero and ε₂, with the free electrons' part, is 0.69.", "Up to 8 eV, the mean ε₂ of the transitions between bands has local peaks of 3.7 at 1.1 eV and 8.0 at 5.4 eV. For light polarised in the direction in which the crystal conducts best, the ε₂ of the transitions between bands is already over 1 at 0.3 eV, the lowest energy that is looked at, so no onset is given. But it falls under 1 higher up. Counting only energies below 5 eV, it stays there longest from 0.40 eV, and that stretch ends at 2.27 eV. It stays under 1 from the plasmon up to 2.27 eV, which is a clear window of 0.93 eV.", "At 633 nm, depending on the polarisation, the reflectance runs from 15 to 23%, a contrast of 7 points by the unrounded values.", "Between 0.5 and 5 eV, a small sphere of it in water absorbs with its most prominent peak at 1.13 eV, where its cross-section for each volume is 42 μm² per μm³ and ε is −3.5 + 1.1i for the polarisation that absorbs most. The sphere's plasmon needs ε₁ near −3.5 and a small ε₂.", "From 1.22 eV to 1.29 eV the crystal is hyperbolic: ε₁ is negative for one polarisation and positive for another, and in both larger in size than ε₂. The loss matters least at 1.24 eV, where ε is −1.5 + 0.86i along b and 2.0 + 1.2i at 35° from c. Its lower end is set by the positive ε₁, and just beyond it ε is 1.7 + 1.7i at 30° from c. Its upper end is set by the negative ε₁, and just beyond it ε is −0.65 + 0.76i along b."]}, "run_times": {"this_property": ["r²SCAN+rVV10 single point with independent-particle optics (7 atoms, 324 k-points, 121 bands, k·p interpolation between the k-points): 37 s on 16 vCPUs (AMD EPYC)."]}}